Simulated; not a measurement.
{"subject": "a clean grain boundary", "material": "Ga2O3 (β phase)", "boundary": "(-312) twin boundary", "method": "Plane-wave PAW DFT in our DFT code, at 0 K, without vibrations or spin–orbit coupling. The cell is a periodic bicrystal of 150 atoms, with two equivalent boundaries about 15 Å apart. r²SCAN relaxed its atoms (to 0.01 eV/Å, from a shaken start in place of the program's test for saddles) and its third vector, with the other two held at r²SCAN's bulk lattice. The boundary's energy is the bicrystal's excess over the perfect crystal, on the same k-points in the plane. The work of separation is the energy to part one boundary into two faces in the same repeat, so it has no plastic work and no larger reconstruction. The faces are as the cut leaves them, and may keep part of the boundary. r²SCAN relaxed the faces on a coarser mesh, and their energy is on the bicrystal's. The values in HSE06 and PBEsol are single points on r²SCAN's structures, scaled evenly to each method's own bulk volume. The bicrystal's mesh has 8 k-points (6 in HSE06), a Gaussian smearing of 0.01 eV is extrapolated to none, and the smooth cutoff's middle is 540 eV in r²SCAN, 510 eV in HSE06 and 510 eV in PBEsol. The search for lower electronic states was on for these energies.", "search": "Potentials only proposed the structures. 6,370 trials, many with annealing, varied the grains' slide and the boundary's number of atoms, in one coincidence cell alone, at the crystal's own composition. Most ran on the learned potential NEP89, and the learned potential PET-MAD ranked the best. The first two searches, which were independent, ended on the same energy. r²SCAN relaxed 4 candidates, and this is the lowest that ended soundly, or the simplest within 0.003 J/m² plus 0.7% of it. The cut is the weakest that the potential found among 39 flat and wavy ones, with the two weakest compared in r²SCAN.", "lab_check": "Too few measurements could be compared to pass or fail our energies of oxides' boundaries. The mean error of r²SCAN was 0.83 J/m² for 2 loosely measured polycrystals, MgO and Al₂O₃ (45% of their size). Two or three ordered boundaries stood for each.", "our_tests": "These are of samples from all our crystals. Of 62 boundaries searched again, about three times as long and from other seeds, 4 fell by 3 to 5% in energy and no other by over 1%. In 30, grains 1.7 times as thick changed the energy by 1.3% on average (at most 6.5%), and the excess volume by 0.03 Å (10% of its mean). Relaxing 13 again, with no symmetry and the program's own tolerances and test for saddles, left 12 within 0.5%, while one grain of the other transformed. On six, VASP's r²SCAN was within 3% of our DFT code's in the work of separation, and in the energy within 4%, or 0.003 J/m² for a twin of 0.02.", "doubts": ["Its work of separation is an upper bound, as a larger repeat or a further search may find a weaker cut.", "Some of these results are doubtful; see the notes after them."], "geometry": {"relation": "The upper grain is the lower one turned by 180° about the boundary's normal.", "disorientation_deg": 99, "lower_grain's_directions": {"x": "[02-1]"}, "r²SCAN_lattice_constants_A": [12.257, 3.04, 5.809], "r²SCAN_beta_deg": 103.8, "space_group": "C2/m", "in_series": ["twins by 180° about the boundary's normal"]}, "boundary_energy_J_m2": {"r²SCAN": 1.38, "HSE06": 1.312, "PBEsol": 1.263}, "work_of_separation_J_m2": {"r²SCAN": 1.74, "HSE06": 1.47, "PBEsol": 1.54}, "agreement": "The methods agree on the sign of the boundary's energy, and span 8% of r²SCAN's value. The methods agree on the sign of the work of separation, and span 16% of r²SCAN's value.", "r²SCAN_plain_faces": {"about": "r²SCAN relaxed the perfect crystal's slab, 14 Å thick or more and in its smallest repeat, at the flat cut on this plane that the potential found weakest. Where the grains' planes differ, it's the mean of their two slabs. Those faces may be polar, and then lie far above the reconstructed ones that a real crystal would have. The work to those faces is the work of that cleaving less the boundary's energy.", "work_of_cleaving_the_perfect_crystal_J_m2": 3.25, "work_of_separation_to_those_faces_J_m2": 1.87}, "r²SCAN_form": {"about": "A bond joins unlike atoms within 2.6 Å, so any between like atoms go uncounted. An atom is disturbed if its nearest shells, of twelve or more atoms, lie, as a root mean square, over a tenth of the shortest bond from their places in either grain. A hole's radius is the distance from its middle to the nearest nucleus. Counts are for one boundary.", "excess_volume_A3_per_A2": 0.42, "repeat_in_coincidence_cells": 1, "repeat's_area_A2": 53.0, "the_boundary's_plane_is": "no mirror or glide plane", "disturbed_atoms_per_nm2": 75.4, "net_bonds_missing_per_nm2": 0.0, "bonds_cut_in_separation_per_nm2": 13.2, "shortest_distances_A": {"bicrystal": {"Ga–Ga": 2.78, "Ga–O": 1.81, "O–O": 2.49}, "bulk": {"Ga–Ga": 3.04, "Ga–O": 1.83, "O–O": 2.62}}, "roomiest_hole's_radius_A": {"bicrystal": 2.12, "bulk": 1.92}}, "r²SCAN_sites": {"about": "The 12 most disturbed of the boundary's unlike sites, and then the bulk's. The bulk's charges and moments are each element's mean.", "columns": ["element", "height_over_the_boundary_A", "in_each_repeat", "bonds", "shortest_bond_A", "mean_bond_A", "voronoi_volume_A3", "bader_charge_e"], "rows": [["Ga", 0.63, 1, 5, 1.88, 1.95, 9.6, 1.96], ["Ga", -1.22, 1, 6, 1.88, 2.01, 8.3, 2.03], ["O", 0.45, 1, 3, 1.88, 1.89, 13.7, -1.31], ["Ga", 1.14, 1, 6, 1.86, 2.06, 8.9, 1.99], ["Ga", -0.06, 1, 4, 1.81, 1.86, 10.1, 1.96], ["Ga", -0.85, 1, 5, 1.89, 1.92, 9.3, 1.98], ["O", 0.37, 1, 4, 1.91, 2.07, 13.1, -1.31], ["O", 0.5, 1, 3, 1.81, 1.89, 12.0, -1.31], ["Ga", -1.42, 1, 4, 1.82, 1.86, 10.4, 1.93], ["O", -0.82, 1, 4, 1.83, 2.07, 11.1, -1.33], ["Ga", 2.28, 1, 6, 1.91, 2.0, 8.1, 2.02], ["O", 0.7, 1, 3, 1.89, 1.9, 14.1, -1.3], ["Ga", "bulk", null, 4, 1.83, 1.84, 9.9, 1.99], ["Ga", "bulk", null, 6, 1.94, 2.0, 8.1, 1.99], ["O", "bulk", null, 3, 1.83, 1.91, 12.2, -1.33], ["O", "bulk", null, 4, 1.87, 2.01, 10.8, -1.33], ["O", "bulk", null, 3, 1.84, 1.87, 11.5, -1.33]]}, "band_edges_eV": {"about": "The bicrystal's levels are of its sampled k-points alone, which can miss their extremes by tenths of an eV, and a level within about 0.05 eV of an edge can't be told from it. The grains' edges are the perfect crystal's, aligned by the potentials at the atoms in their middles, and where the grains differ, the edge nearer to midgap is taken, and their offset alone narrows the cell's gap. A level beyond its edge, or a gap wider than the crystal's, comes from that sampling or the thin grains, and means only that no level was found in the gap there.", "r²SCAN": {"gap": 2.56, "the_perfect_crystal's_gap": 3.03, "highest_filled_level_over_the_valence_edge": -0.02, "lowest_empty_level_over_the_conduction_edge": -0.12, "upper_grain's_edges_over_the_lower's": 0.37}, "HSE06": {"gap": 3.7, "the_perfect_crystal's_gap": 4.19, "highest_filled_level_over_the_valence_edge": -0.02, "lowest_empty_level_over_the_conduction_edge": -0.13, "upper_grain's_edges_over_the_lower's": 0.38}, "PBEsol": {"gap": 1.84, "the_perfect_crystal's_gap": 2.23, "highest_filled_level_over_the_valence_edge": -0.02, "lowest_empty_level_over_the_conduction_edge": -0.08, "upper_grain's_edges_over_the_lower's": 0.33}}, "r²SCAN_other_forms": [{"repeat_in_coincidence_cells": 1, "boundary_energy_J_m2": 1.444, "excess_volume_A3_per_A2": 0.66}, {"repeat_in_coincidence_cells": 1, "boundary_energy_J_m2": 1.472, "excess_volume_A3_per_A2": 0.63}], "r²SCAN_structure": {"about": "The relaxed bicrystal, in Cartesian Å. One boundary lies at z = 15.27, and the other at about 1.", "cell": [[4.307, -6.309, 0.0], [4.102, 6.309, 0.0], [1.53, 1.22, 30.548]], "atoms": ["O 4.01 0.03 0.09", "O 0.24 -0.13 0.14", "O 2.45 1.96 0.22", "Ga 4.83 -1.49 0.65", "O 4.23 3.53 1.41", "Ga 6.14 3.44 1.44", "O 3.92 -2.79 1.60", "O 6.24 -0.86 1.69", "Ga 3.92 5.42 1.80", "O 1.97 -0.94 1.81", "Ga 3.00 2.31 2.01", "O 4.04 0.89 2.73", "O 7.97 0.77 2.83", "Ga 5.96 0.61 2.90", "O 6.15 2.56 3.17", "Ga 4.21 -3.61 3.27", "Ga 2.92 -0.47 3.35", "O 1.80 2.55 3.35", "O 4.12 4.69 3.76", "O 4.06 -1.76 4.00", "Ga 4.99 3.29 4.53", "O 6.23 0.11 4.67", "Ga 8.19 -0.01 4.70", "O 1.91 0.14 4.78", "O 4.29 -4.36 5.17", "Ga 2.06 2.07 5.25", "Ga 5.13 -1.17 5.37", "O 3.97 2.05 5.41", "O 6.18 3.83 5.85", "O 6.26 -2.46 5.98", "O 4.17 5.71 6.52", "Ga 3.14 -3.80 6.54", "Ga 2.00 -0.71 6.64", "O 4.05 -0.55 6.74", "O 2.16 1.24 7.16", "Ga 4.23 1.40 7.23", "Ga 7.36 -1.81 7.32", "O 6.16 1.30 7.39", "O 4.28 -3.17 7.85", "O 4.13 3.17 8.02", "O 2.25 -1.30 8.47", "Ga 5.35 -4.49 8.54", "Ga 4.18 -1.40 8.63", "O 6.25 -1.24 8.70", "O 4.35 0.55 9.12", "Ga 6.41 0.71 9.22", "Ga 5.27 3.80 9.32", "O 8.34 0.59 9.35", "O 2.14 2.46 9.88", "O 6.33 2.48 10.02", "O 4.44 -2.05 10.45", "Ga 3.28 1.17 10.50", "Ga 6.35 -2.07 10.61", "O 4.12 4.36 10.70", "O 6.50 -0.14 11.09", "Ga 8.63 0.01 11.16", "O 2.18 -0.11 11.19", "Ga 3.42 -3.29 11.33", "O 4.35 1.76 11.86", "O 4.29 -4.69 12.11", "O 6.61 -2.55 12.51", "Ga 5.48 0.47 12.51", "Ga 4.20 3.61 12.59", "O 6.36 3.74 12.69", "Ga 2.45 -0.61 12.97", "O 4.54 5.54 13.03", "O 4.37 -0.89 13.13", "Ga 5.41 -2.31 13.85", "O 6.44 0.94 14.05", "Ga 8.59 0.89 14.06", "O 2.17 0.86 14.17", "O 4.49 2.79 14.27", "Ga 6.37 2.86 14.42", "O 4.18 -3.53 14.45", "Ga 3.58 1.49 15.21", "O 5.96 -1.96 15.65", "O 8.17 0.13 15.73", "O 4.40 -0.03 15.77", "Ga 6.30 -0.08 15.90", "O 6.36 3.97 15.98", "Ga 4.04 -1.84 16.41", "O 3.79 2.60 16.77", "O 4.49 -3.58 17.19", "Ga 6.36 -3.58 17.35", "Ga 5.18 3.71 17.42", "O 1.93 0.83 17.54", "Ga 8.42 0.65 17.55", "O 6.48 0.71 17.61", "O 4.12 5.06 18.14", "O 3.97 -1.26 18.18", "Ga 3.05 0.16 18.84", "O 6.18 3.19 18.94", "O 6.17 -2.93 19.04", "Ga 4.18 -2.94 19.08", "Ga 6.06 1.29 19.41", "O 8.17 1.45 19.49", "Ga 7.38 -1.68 19.60", "O 4.15 1.38 19.65", "O 1.89 -0.45 20.16", "O 6.20 -0.43 20.25", "O 3.91 -2.31 20.84", "Ga 9.28 0.90 20.89", "Ga 6.09 4.11 20.96", "O 4.07 3.97 21.02", "O 5.95 2.18 21.42", "Ga 3.92 2.01 21.49", "Ga 5.09 -1.09 21.57", "O 1.99 2.11 21.67", "O 8.12 0.28 22.17", "O 4.01 0.23 22.26", "O 5.85 4.71 22.78", "Ga 7.04 1.63 22.83", "Ga 3.92 4.81 22.93", "O 6.17 -1.66 22.98", "O 3.77 2.88 23.43", "Ga 6.02 -3.59 23.48", "Ga 2.89 -0.41 23.58", "O 8.19 2.82 23.63", "O 5.93 0.99 24.15", "O 1.82 0.94 24.24", "O 7.95 -0.89 24.74", "Ga 4.85 2.31 24.84", "Ga 6.02 -0.79 24.92", "O 3.99 -0.96 24.99", "O 5.87 -2.75 25.39", "Ga 7.95 3.42 25.45", "Ga 9.07 0.32 25.52", "O 6.02 3.53 25.57", "O 3.73 1.65 26.16", "O 8.04 1.67 26.25", "O 5.79 -0.16 26.76", "Ga 2.56 2.90 26.81", "O 5.87 6.08 26.92", "Ga 3.88 -0.07 27.00", "Ga 5.75 4.16 27.33", "O 3.76 4.15 27.37", "O 3.76 -1.97 27.47", "Ga 6.89 1.06 27.57", "O 5.97 2.48 28.23", "O 5.82 -3.84 28.27", "O 3.46 0.51 28.80", "Ga 5.62 6.88 28.86", "O 8.01 0.39 28.87", "Ga 4.76 -2.49 28.99", "Ga 7.88 -1.50 29.06", "O 5.45 4.80 29.22", "O 6.15 -1.38 29.64", "Ga 5.90 3.06 30.00", "O 7.68 3.56 30.43", "Ga 3.64 1.30 30.51"]}, "notes_on_the_results": {"doubts": ["Few or none of the search's random starts led straight to this form, so a lower one may well exist."]}, "run_times": ["search for the boundary's low forms, on the learned potential NEP89 (in LAMMPS) and the learned potential PET-MAD, 4 runs: 1,597 to 2,199 s each on 16 vCPUs (AMD EPYC, Intel Xeon).", "r²SCAN relaxation of the bulk, in our DFT code (10 atoms): 30 s on 16 vCPUs (AMD EPYC).", "r²SCAN relaxation of one form of the boundary, with single points of it and of the perfect crystal, in our DFT code, 4 runs (150 to 170 atoms): 123 to 366 s each on 16 vCPUs (AMD EPYC, Intel Xeon).", "r²SCAN single points of the bicrystal and the perfect crystal, in our DFT code (150 atoms): 491 s on 16 vCPUs (Intel Xeon).", "search for the weakest cut, on the learned potential PET-MAD (150 atoms): 200 s on 16 vCPUs (AMD EPYC).", "r²SCAN relaxation and single point of the cleaved cell, in our DFT code, 3 runs (80 to 150 atoms): 15 to 18 s each on one H100.", "HSE06 relaxation of the bulk, in our DFT code (10 atoms): 154 s on 16 vCPUs (AMD EPYC).", "HSE06 single points of the bicrystal and the perfect crystal, in our DFT code (150 atoms): 80 s on one H100.", "HSE06 single point of the cleaved cell, in our DFT code (150 atoms): 75 s on one H100.", "PBEsol relaxation of the bulk, in our DFT code (10 atoms): 39 s on 16 vCPUs (AMD EPYC).", "PBEsol single points of the bicrystal and the perfect crystal, in our DFT code (150 atoms): 14 s on one H100.", "PBEsol single point of the cleaved cell, in our DFT code (150 atoms): 12 s on one H100.", "r²SCAN single points of the bicrystal and the perfect crystal, in our DFT code, 2 runs (160 to 170 atoms): 15 to 19 s each on one H100.", "search for the perfect crystal's weakest flat cut, on the learned potential PET-MAD (80 atoms): 131 s on 8 vCPUs (AMD EPYC)."]}